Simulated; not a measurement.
{"formula": "C8H10N4O5", "space_group": "P-1", "property": "relaxed structure and formation energy", "method": {"name": "r²SCAN+rVV10", "program": "dft", "known_error": "On molecular and organic crystals with hydrogen in our tests, none with a Hubbard U, it put 14 formation energies 0.1 eV per atom below their measured enthalpies, and made volumes 5% too small, on average. Its competing phases and elements may have used any of our builds. Put on one zero, their energies agreed within 0.13 meV per atom in nine of ten, but about one magnetic run in fifty ended in another state."}, "notes": ["The hull is built from a list of measured and predicted phases of these elements, in the same method. Most of those were relaxed by a learned potential and then loosely by DFT, which in a few left the potential's cell as it was.", "The formation energy leaves out zero-point energy, which matters with so much hydrogen, and in our tests those of compounds rich in N–H bonds lay 0.06 to 0.19 eV per atom below their measured enthalpies.", "The cohesive energy is relative to free atoms, and not to free molecules.", "An organic compound can lie far above the hull and still keep, since its bonds change only over high barriers.", "The groups are judged by their atoms' distances, and leave out bonds to metals.", "A label such as C1 counts that element's sites, in the structure's order.", "The formation energy is relative to graphite, H₂ molecules, O₂ molecules and N₂ molecules.", "Our list of phases has no other structure of this formula, so none was compared.", "In a crystal of molecules, the gap in r²SCAN+rVV10 was typically 35 to 45% narrower than by G₀W₀ in our tests."], "structure": {"cell": {"a": 5.438, "b": 5.935, "c": 15.514, "alpha": 98.93, "beta": 93.15, "gamma": 100}, "sites": [["C", "2i", 0.0862, 0.2244, 0.3983], ["C", "2i", 0.0866, 0.2099, 0.9247], ["C", "2i", 0.1455, -0.0015, 0.7768], ["C", "2i", 0.1723, 0.0183, 0.8668], ["C", "2i", 0.1935, 0.8156, 0.631], ["C", "2i", 0.2942, 0.8631, 0.9034], ["C", "2i", 0.3449, 0.6757, 0.7595], ["C", "2i", 0.3808, 0.6911, 0.8491], ["H", "2i", -0.0041, 0.2647, 0.5261], ["H", "2i", 0.067, 0.1192, 0.7427], ["H", "2i", 0.1337, 0.5478, 0.0708], ["H", "2i", 0.1728, 0.7382, 0.1708], ["H", "2i", 0.281, 0.6773, 0.5991], ["H", "2i", 0.2883, 0.9787, 0.6138], ["H", "2i", 0.3108, 0.2712, 0.5115], ["H", "2i", 0.3196, 0.8784, 0.9739], ["H", "2i", 0.4075, 0.5455, 0.714], ["H", "2i", 0.4769, 0.5693, 0.8757], ["O", "2i", 0.0329, 0.6806, 0.3387], ["O", "2i", 0.1863, 0.273, 1.0005], ["O", "2i", 0.2459, 0.2159, 0.3455], ["O", "2i", 0.3807, 0.759, 0.421], ["O", "2i", 0.3867, 0.7406, 0.2799], ["N", "2i", 0.0947, 0.6938, 0.1079], ["N", "2i", 0.1343, 0.2632, 0.485], ["N", "2i", 0.2315, 0.8296, 0.7256], ["N", "2i", 0.2681, 0.7264, 0.3464]], "relaxed_in": "r²SCAN+rVV10", "before_relaxation": {"source": "a measured one from the Crystallography Open Database", "space_group": "P-1", "cell": {"a": 5.452, "b": 6.126, "c": 15.562, "alpha": 99.48, "beta": 92.66, "gamma": 99.41}, "sites": [["C", "2i", 0.0864, 0.2215, 0.3994], ["C", "2i", 0.0911, 0.2169, 0.9234], ["C", "2i", 0.1473, 0.0039, 0.7753], ["C", "2i", 0.1738, 0.027, 0.865], ["C", "2i", 0.1914, 0.8164, 0.6293], ["C", "2i", 0.2923, 0.8749, 0.9017], ["C", "2i", 0.3409, 0.6863, 0.7593], ["C", "2i", 0.3758, 0.7054, 0.8477], ["H", "2i", 0.0123, 0.2658, 0.5189], ["H", "2i", 0.0723, 0.1057, 0.7498], ["H", "2i", 0.1416, 0.5801, 0.0768], ["H", "2i", 0.1532, 0.7374, 0.1614], ["H", "2i", 0.2643, 0.6919, 0.6007], ["H", "2i", 0.2748, 0.9528, 0.6118], ["H", "2i", 0.2842, 0.2815, 0.5077], ["H", "2i", 0.3145, 0.8879, 0.9621], ["H", "2i", 0.3945, 0.5701, 0.7228], ["H", "2i", 0.4561, 0.6039, 0.8715], ["O", "2i", 0.0389, 0.676, 0.3364], ["O", "2i", 0.1904, 0.2785, 0.9983], ["O", "2i", 0.245, 0.2113, 0.3463], ["O", "2i", 0.3837, 0.7505, 0.4188], ["O", "2i", 0.3928, 0.7329, 0.278], ["N", "2i", 0.0893, 0.689, 0.1087], ["N", "2i", 0.1331, 0.2609, 0.4854], ["N", "2i", 0.229, 0.8352, 0.7246], ["N", "2i", 0.2734, 0.7196, 0.3443]]}}, "values": {"formation_energy_eV_per_atom": -0.327, "energy_above_hull_meV_per_atom": 308, "cohesive_energy_eV_per_atom": 4.71, "band_gap_eV": 2.9, "gap_is_direct": true, "least_direct_gap_eV": 2.9, "density_g_per_cm3": 1.66, "volume_Å3_per_atom": 8.99, "magnetic_order": "none", "covalent_groups_of_non_metals_per_formula_unit": {"C8H10N3O2": 1, "NO3": 1}, "dimensions_of_bonding": 0, "is_polar": false, "nearest_neighbours_Å": {"H–N": 1.01, "C–H": 1.08, "C–O": 1.23, "O–N": 1.25, "C–N": 1.33, "C–C": 1.38}, "neighbours": {"C1 and C2": "1 O at 1.23 to 1.24 Å, 1 N at 1.33 to 1.34 Å and 1 C at 1.49 to 1.53 Å", "C3 and C7": "1 H at 1.08 Å, 1 N at 1.34 to 1.35 Å and 1 C at 1.38 Å (N–C–C 120°)", "C4": "3 C (1 at 1.38, 1 at 1.39 and 1 at 1.49 Å)", "C5": "2 H at 1.09 Å (108° apart), 1 N at 1.46 Å and 1 C at 1.53 Å (N–C–C 111°)", "C6 and C8": "1 H at 1.08 Å and 2 C at 1.38 to 1.39 Å (C–C–C 120°)", "H1": "1 N at 1.01 Å, facing 1 O at 2.09 Å (N–H···O 137°)", "H2, H5, H6, H8, H9 and H10": "1 C at 1.08 to 1.09 Å", "H3, H4 and H7": "1 N at 1.01 to 1.02 Å, facing 1 O at 1.89 to 2.00 Å (N–H···O 161 to 177°)", "O1, O4 and O5": "1 N at 1.25 to 1.26 Å", "O2 and O3": "1 C at 1.23 to 1.24 Å", "N1 and N2": "2 H at 1.01 to 1.02 Å (118° apart) and 1 C at 1.33 to 1.34 Å", "N3": "3 C (1 at 1.34, 1 at 1.35 and 1 at 1.46 Å)", "N4": "3 O (2 at 1.25 and 1 at 1.26 Å)"}, "lowest_mixture_of_other_formulas": [{"formula": "NH4HCO3", "space_group": "Pccn", "share_of_atoms": 0.463, "formation_energy_eV_per_atom": -0.965, "structure_is_from": "the Materials Project"}, {"formula": "NH4CH2O2N", "space_group": "Ibam", "share_of_atoms": 0.255, "formation_energy_eV_per_atom": -0.731, "structure_is_from": "the Materials Project"}, {"formula": "C", "share_of_atoms": 0.227}, {"formula": "N2", "space_group": "P4_2/mnm", "share_of_atoms": 0.056, "formation_energy_eV_per_atom": -0.047, "structure_is_from": "the Materials Project"}], "energy_above_that_mixture_meV_per_atom": 308}, "measured": ["Measured at an unlisted temperature: a = 5.452 Å, b = 6.126 Å, c = 15.562 Å, α = 99.48°, β = 92.66° and γ = 99.41° (Wu and Lee, CrystEngComm, 2012; COD 7207764). The relaxed volume is 3.8% smaller. In the measured cell, the relaxed fractional coordinates put every atom but H within 0.11 Å of its measured place, and every H within 0.28 Å. A measured place of H is often rough, above all where it was found with X-rays, which hardly see H and put it too near the atom that it is bonded to."], "notes_on_the_results": {"notes": ["DFT reaches this structure both by itself and after a learned potential has taken the relaxation's first steps. No distortion of lower symmetry was looked for, except any that an order of spins or orbitals brings, so the crystal may be unstable against one.", "The strongest bonds, judged by their lengths, form separate C₈H₁₀O₂N₃ and NO₃ groups, and the shortest contact between those is H–O at 1.89 Å. That joins two of one kind of part, and not parts of different kinds. Between atoms other than H it is C–O at 2.86 Å.", "No moments survive from a start with parallel spins.", "The band gap is direct, at the zone-boundary point k = (0, 0.5, −0.5). The conduction bands are as low at a point near k = (0.23, −0.51, 0.31), to within 0.01 eV. Here k is in the reciprocal axes of the conventional cell."]}, "run_times": {"relaxation_and_ground_state": ["The learned potential PET-MAD, first guess at the structure, which DFT may not use (54 atoms): 27 s on 4 vCPUs (Intel Xeon).", "r²SCAN+rVV10 single point, 2 runs (54 atoms, spin-polarised): 11 s (18 k-points) and 19 s (24 k-points) on 16 vCPUs (Intel Xeon).", "r²SCAN+rVV10 relaxation, 5 runs (54 atoms): from 12 s (24 k-points, 2 steps) to 28 s (24 k-points, 14 steps) on 16 vCPUs (AMD EPYC), summing to 1.7 min.", "r²SCAN+rVV10 single point with band energies, 3 runs (54 atoms, 24 k-points): from 11 s (bands at 15 k-points) to 22 s (bands at 80 k-points) on 16 vCPUs (AMD EPYC), summing to 45 s.", "Together these used 50 vCPU-minutes."]}}